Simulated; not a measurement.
{"material": "Nb₃Sb on Ge(110)", "family": "metallic compounds on silicon and germanium", "design": {"semiconductor": "Ge", "face": "(110)", "contact": "Nb3Sb"}, "name": "Nb₃Sb on Ge(110)", "semiconductor": "Ge", "semiconductor_face": "(110)", "contact": "Nb3Sb", "contact_structure": "relaxed from COD 1538942", "contact_space_group": "Pm-3n", "spin": "none, so any magnetic order is left out", "terminating_element": null, "segregated_element": null, "method": "Periodic cells of alternating semiconductor and contact, each with two interfaces and its own orientation of the contact, which takes the strain. The learned potential PET-MAD chose each cell's endings and arrangement. Our DFT code then relaxed all but the semiconductor's middle in r²SCAN (PAW, 480 eV). A barrier joins r²SCAN's Fermi level to the bulk's HSE06 band edges through the electrostatic potential in that middle, with spin–orbit coupling in the valence edge. It and the interface energy are means of the cell's two interfaces. The interface energy is against the bulk semiconductor and the strained contact, whose strain energy is the learned potential's, at the chemical potentials given, which are in the middle of any range that is left free, and against the pure element for any added atoms. That with no reservoir has each cell at the potentials that favour it least, of those that the two crystals allow. A relaxation has settled once its forces are under 0.12 eV/Å and the next step promises under 0.03 eV, or once they are under 0.35 eV/Å and two steps have gained under 0.03 eV.", "check_against_measurements": {"summary": "This method failed its comparison with measurements on such contacts. Against published barriers of 12 compound contacts on Si and Ge, half of them sputtered nitrides and most with one reading, it was 0.30 eV off (root mean square). The difference between two contacts was 0.36 eV off, which is worse than the 0.26 eV of predicting none, and had the right sign in only 7 of 18 pairs that differ by 0.2 eV or more. Three of the nitrides, including the worst miss, had an amorphous layer at the interface, which the calculation lacks, but it fails without them too. SiGe and interface energies are unchecked. So these values are this method's, and aren't known to be a real contact's.", "properties": {}}, "known_limit": "In the comparison with measurements, six of the seven contacts on Ge whose electron barriers were calculated under 0.35 eV measure 0.49 to 0.60 eV. So a low calculated electron barrier on Ge, or a high one for holes, is probably not a real contact's.", "notes": ["with one cell, the barrier is that of the arrangement found, and another search could give a different one", "every interface is clean and at 0 K; the search lets the outer 3 to 4 Å of each crystal mix, which for a reactive metal can take up most or all of the contact, as that may be only 11 Å thick", "the search is short and can miss the lowest arrangement, and the barriers have no image lowering or band bending", "the k-mesh is shifted to leave out the zone's centre, so states at a band's very edge aren't sampled; a negative barrier means that the Fermi level lies in the band, and its size is rough", "VASP supplied the band edges' small steps from the k-mesh to the true extrema, and the spin–orbit shift"], "caution": "Some of these results are doubtful; see the notes after them.", "electron_barrier_eV": 0.44, "hole_barrier_eV": 0.21, "hse06_band_gap_eV": 0.65, "interface_energy_J_per_m2": 0.68, "interface_energy_with_no_reservoir_J_per_m2": 0.83, "values_are": "means over the cells", "cells_without_a_result": 0, "barrier_standard_error_eV": 0.23, "barrier_standard_error_is": "from the difference between a cell's two interfaces", "chemical_potentials_against_the_elements_eV": {"Ge": 0.0, "Nb": -0.24, "Sb": -0.73}, "cells": [{"contact_face": "(110)", "contact_strains_percent": [-6.9, -6.9], "area_angstrom2": 68.3, "formula": "Ge78Nb41Sb12", "electron_barrier_eV": 0.44, "hole_barrier_eV": 0.21, "interface_energy_J_per_m2": 0.68, "rough_electron_barriers_at_the_semiconductors_upper_and_lower_faces_from_the_field_in_its_middle_eV": [0.67, 0.22], "k_mesh": [4, 4, 1], "largest_force_eV_per_angstrom": 0.021, "relaxation_settled": true, "thickest_mixed_layer_angstrom": 1.3, "contact_atoms": 53, "contact_atoms_over_3.6_angstrom_from_the_semiconductors": 31, "structure_from_the_learned_potential": {"lattice_angstrom": [[4.013, 5.676, 0.0], [-8.027, 5.676, 0.0], [-0.951, 4.725, 39.4]], "species": ["Nb", "Nb", "Nb", "Nb", "Sb", "Sb", "Sb", "Sb", "Nb", "Nb", "Nb", "Nb", "Nb", "Nb", "Nb", "Ge", "Ge", "Ge", "Ge", "Nb", "Nb", "Ge", "Ge", "Ge", "Ge", "Ge", "Ge", "Ge", "Ge", "Ge", "Ge", "Ge", "Ge", "Ge", "Ge", "Ge", "Ge", "Ge", "Ge", "Ge", "Ge", "Ge", "Ge", "Ge", "Ge", "Ge", "Ge", "Ge", "Ge", "Ge", "Ge", "Ge", "Ge", "Ge", "Ge", "Ge", "Ge", "Ge", "Ge", "Ge", "Ge", "Ge", "Ge", "Ge", "Ge", "Ge", "Ge", "Ge", "Ge", "Ge", "Ge", "Ge", "Ge", "Ge", "Ge", "Ge", "Ge", "Ge", "Ge", "Ge", "Ge", "Ge", "Ge", "Ge", "Ge", "Ge", "Ge", "Ge", "Ge", "Nb", "Ge", "Ge", "Ge", "Nb", "Ge", "Ge", "Ge", "Nb", "Nb", "Nb", "Nb", "Nb", "Nb", "Sb", "Sb", "Sb", "Sb", "Nb", "Nb", "Nb", "Nb", "Nb", "Nb", "Nb", "Nb", "Nb", "Nb", "Nb", "Nb", "Sb", "Sb", "Sb", "Sb", "Nb", "Nb", "Nb", "Nb", "Nb", "Nb", "Nb", "Nb"], "cartesian_positions_angstrom": [[-0.529, 2.12, -16.818], [-1.465, 4.97, -16.817], [-5.482, 7.838, -16.754], [-4.541, 4.927, -16.755], [-3.074, 2.767, -15.843], [1.078, 4.323, -15.844], [-7.049, 5.689, -15.808], [-2.972, 7.076, -15.808], [-0.485, 6.34, -14.516], [2.504, 6.425, -14.525], [-1.556, 9.25, -14.456], [-4.451, 9.193, -14.455], [-5.007, 6.385, -13.894], [-2.727, 4.693, -13.885], [0.727, 2.398, -13.886], [-7.326, 5.406, -12.893], [-2.688, 7.364, -12.892], [-0.408, 4.623, -12.449], [-1.591, 2.47, -12.454], [2.111, 5.177, -12.167], [-0.096, 7.603, -12.166], [-5.464, 8.315, -11.998], [-4.563, 4.461, -11.992], [-4.003, 11.302, -10.199], [-2.003, 7.14, -10.197], [-2.006, 1.535, -10.134], [0.008, 5.556, -10.132], [-6.004, 7.106, -9.947], [-4.022, 5.674, -9.943], [-2.015, 8.486, -8.075], [-4.001, 9.96, -8.075], [-2.013, 2.847, -8.027], [0.009, 4.248, -8.026], [2.023, 2.864, -7.994], [-4.027, 4.232, -7.996], [-2.007, 7.095, -6.02], [-6.02, 7.095, -6.02], [2.007, 7.095, -6.02], [-4.013, 5.676, -6.02], [-8.027, 5.676, -6.02], [0.0, 5.676, -6.02], [-4.013, 4.257, -4.013], [-4.013, 9.932, -4.013], [0.0, 4.257, -4.013], [-2.007, 8.514, -4.013], [-6.02, 8.514, -4.013], [-2.007, 2.838, -4.013], [-2.007, 7.095, -2.007], [-6.02, 7.095, -2.007], [2.007, 7.095, -2.007], [-4.013, 5.676, -2.007], [-8.027, 5.676, -2.007], [0.0, 5.676, -2.007], [-4.013, 4.257, 0.0], [-4.013, 9.932, 0.0], [0.0, 4.257, 0.0], [-2.007, 8.514, 0.0], [-6.02, 8.514, 0.0], [-2.007, 2.838, 0.0], [-2.007, 7.095, 2.007], [-6.02, 7.095, 2.007], [2.007, 7.095, 2.007], [-4.013, 5.676, 2.007], [-8.027, 5.676, 2.007], [0.0, 5.676, 2.007], [-4.013, 4.257, 4.013], [-4.013, 9.932, 4.013], [0.0, 4.257, 4.013], [-2.007, 8.514, 4.013], [-6.02, 8.514, 4.013], [-2.007, 2.838, 4.013], [-2.007, 7.095, 6.02], [-6.02, 7.095, 6.02], [2.007, 7.095, 6.02], [-4.013, 5.676, 6.02], [-8.027, 5.676, 6.02], [0.0, 5.676, 6.02], [1.977, 2.898, 7.972], [-2.005, 2.854, 8.011], [-3.982, 9.898, 8.008], [-4.028, 4.265, 8.068], [-1.988, 8.464, 8.071], [-0.035, 4.311, 8.088], [-6.067, 7.126, 9.91], [-1.906, 1.304, 9.895], [-4.048, 5.727, 10.083], [-3.928, 11.178, 10.12], [0.025, 5.717, 10.191], [-2.025, 7.226, 10.232], [-3.465, 9.006, 11.922], [1.943, 2.861, 11.934], [-2.025, 2.461, 12.027], [-4.734, 4.606, 12.196], [-0.585, 7.716, 12.711], [0.25, 5.055, 12.627], [-0.099, 0.103, 12.847], [-2.945, 6.798, 13.31], [-5.587, 6.662, 13.856], [-2.234, 4.319, 13.8], [0.03, 2.606, 13.814], [-2.435, 9.659, 14.298], [2.529, 4.013, 14.355], [1.652, 6.728, 14.349], [-4.093, 3.033, 15.546], [0.019, 4.782, 15.676], [0.109, 0.43, 15.708], [-3.92, 7.676, 15.838], [-1.511, 2.563, 16.621], [-5.424, 5.334, 16.671], [1.565, 2.644, 16.656], [-2.5, 5.435, 16.622], [2.06, 5.433, 17.629], [-1.935, 8.266, 17.743], [0.051, 6.833, 17.702], [-3.946, 9.724, 17.709], [-3.445, 4.0, 18.556], [0.555, 1.172, 18.568], [-0.444, 4.017, 18.544], [-4.466, 6.866, 18.604], [-1.934, 1.882, 19.641], [-5.956, 4.726, 19.653], [-1.951, 6.132, 19.644], [2.049, 3.313, 19.644], [-0.418, 8.284, 20.689], [3.568, 5.439, 20.723], [0.559, 5.428, 20.721], [-3.475, 8.26, 20.694], [0.056, 2.594, 21.649], [-3.955, 5.432, 21.591], [-1.936, 4.022, 21.618], [-5.977, 6.843, 21.618]]}, "structure_relaxed_in_r2scan": {"lattice_angstrom": [[4.013, 5.676, 0.0], [-8.027, 5.676, 0.0], [-0.932, 4.7, 39.422]], "species": ["Nb", "Nb", "Nb", "Nb", "Sb", "Sb", "Sb", "Sb", "Nb", "Nb", "Nb", "Nb", "Nb", "Nb", "Nb", "Ge", "Ge", "Ge", "Ge", "Nb", "Nb", "Ge", "Ge", "Ge", "Ge", "Ge", "Ge", "Ge", "Ge", "Ge", "Ge", "Ge", "Ge", "Ge", "Ge", "Ge", "Ge", "Ge", "Ge", "Ge", "Ge", "Ge", "Ge", "Ge", "Ge", "Ge", "Ge", "Ge", "Ge", "Ge", "Ge", "Ge", "Ge", "Ge", "Ge", "Ge", "Ge", "Ge", "Ge", "Ge", "Ge", "Ge", "Ge", "Ge", "Ge", "Ge", "Ge", "Ge", "Ge", "Ge", "Ge", "Ge", "Ge", "Ge", "Ge", "Ge", "Ge", "Ge", "Ge", "Ge", "Ge", "Ge", "Ge", "Ge", "Ge", "Ge", "Ge", "Ge", "Ge", "Nb", "Ge", "Ge", "Ge", "Nb", "Ge", "Ge", "Ge", "Nb", "Nb", "Nb", "Nb", "Nb", "Nb", "Sb", "Sb", "Sb", "Sb", "Nb", "Nb", "Nb", "Nb", "Nb", "Nb", "Nb", "Nb", "Nb", "Nb", "Nb", "Nb", "Sb", "Sb", "Sb", "Sb", "Nb", "Nb", "Nb", "Nb", "Nb", "Nb", "Nb", "Nb"], "cartesian_positions_angstrom": [[-0.522, 2.139, -16.807], [-1.483, 4.957, -16.806], [-5.496, 7.823, -16.718], [-4.538, 4.955, -16.735], [-3.11, 2.758, -15.835], [1.096, 4.339, -15.826], [-7.082, 5.659, -15.795], [-2.948, 7.112, -15.803], [-0.502, 6.312, -14.482], [2.507, 6.466, -14.487], [-1.563, 9.26, -14.366], [-4.453, 9.184, -14.36], [-5.009, 6.384, -13.897], [-2.659, 4.668, -13.881], [0.658, 2.415, -13.874], [-7.263, 5.414, -12.909], [-2.756, 7.35, -12.913], [-0.31, 4.584, -12.405], [-1.693, 2.51, -12.403], [2.222, 5.225, -12.164], [-0.206, 7.54, -12.154], [-5.535, 8.301, -11.993], [-4.494, 4.463, -11.994], [-4.011, 11.297, -10.158], [-2.008, 7.146, -10.157], [-2.037, 1.513, -10.074], [0.03, 5.574, -10.074], [-6.014, 7.091, -9.928], [-4.02, 5.679, -9.93], [-2.018, 8.484, -8.058], [-4.001, 9.961, -8.058], [-2.017, 2.858, -8.001], [0.009, 4.234, -7.999], [2.027, 2.865, -7.991], [-4.033, 4.23, -7.992], [-2.007, 7.095, -6.02], [-6.02, 7.095, -6.02], [2.007, 7.095, -6.02], [-4.013, 5.676, -6.02], [-8.027, 5.676, -6.02], [0.0, 5.676, -6.02], [-4.013, 4.257, -4.013], [-4.013, 9.932, -4.013], [0.0, 4.257, -4.013], [-2.007, 8.514, -4.013], [-6.02, 8.514, -4.013], [-2.007, 2.838, -4.013], [-2.007, 7.095, -2.007], [-6.02, 7.095, -2.007], [2.007, 7.095, -2.007], [-4.013, 5.676, -2.007], [-8.027, 5.676, -2.007], [0.0, 5.676, -2.007], [-4.013, 4.257, 0.0], [-4.013, 9.932, 0.0], [0.0, 4.257, 0.0], [-2.007, 8.514, 0.0], [-6.02, 8.514, 0.0], [-2.007, 2.838, 0.0], [-2.007, 7.095, 2.007], [-6.02, 7.095, 2.007], [2.007, 7.095, 2.007], [-4.013, 5.676, 2.007], [-8.027, 5.676, 2.007], [0.0, 5.676, 2.007], [-4.013, 4.257, 4.013], [-4.013, 9.932, 4.013], [0.0, 4.257, 4.013], [-2.007, 8.514, 4.013], [-6.02, 8.514, 4.013], [-2.007, 2.838, 4.013], [-2.007, 7.095, 6.02], [-6.02, 7.095, 6.02], [2.007, 7.095, 6.02], [-4.013, 5.676, 6.02], [-8.027, 5.676, 6.02], [0.0, 5.676, 6.02], [1.988, 2.902, 7.963], [-2.001, 2.863, 7.985], [-3.975, 9.893, 8.005], [-4.03, 4.25, 8.044], [-1.985, 8.45, 8.066], [-0.025, 4.3, 8.059], [-6.058, 7.1, 9.873], [-1.944, 1.333, 9.872], [-4.037, 5.703, 10.053], [-3.956, 11.222, 10.108], [0.018, 5.68, 10.159], [-2.019, 7.192, 10.225], [-3.417, 8.992, 11.919], [1.975, 2.775, 11.939], [-2.084, 2.475, 12.003], [-4.65, 4.478, 12.143], [-0.619, 7.605, 12.781], [0.268, 4.996, 12.613], [-0.051, 0.081, 12.82], [-3.005, 6.748, 13.185], [-5.565, 6.561, 13.871], [-2.214, 4.338, 13.76], [0.028, 2.543, 13.801], [-2.438, 9.617, 14.263], [2.535, 3.972, 14.29], [1.693, 6.702, 14.304], [-4.079, 2.982, 15.525], [0.053, 4.762, 15.668], [0.111, 0.372, 15.719], [-3.904, 7.628, 15.813], [-1.492, 2.538, 16.611], [-5.414, 5.301, 16.674], [1.575, 2.604, 16.647], [-2.52, 5.337, 16.532], [2.077, 5.417, 17.661], [-1.935, 8.22, 17.759], [0.061, 6.81, 17.756], [-3.936, 9.671, 17.73], [-3.433, 3.979, 18.545], [0.577, 1.157, 18.56], [-0.442, 3.994, 18.533], [-4.466, 6.832, 18.61], [-1.919, 1.86, 19.664], [-5.955, 4.693, 19.656], [-1.941, 6.104, 19.658], [2.055, 3.296, 19.659], [-0.416, 8.254, 20.726], [3.573, 5.398, 20.762], [0.571, 5.418, 20.782], [-3.454, 8.244, 20.73], [0.069, 2.574, 21.654], [-3.945, 5.411, 21.573], [-1.924, 4.001, 21.625], [-5.961, 6.817, 21.614]]}}], "notes_on_the_results": {"notes": ["at electron barriers under 0.28 eV the Fermi level is inside r²SCAN's own conduction band, whose electrons may hold the barrier up", "at hole barriers under 0.02 eV the Fermi level is inside r²SCAN's own valence band, whose holes may hold the barrier up", "the search could add or remove atoms at the chemical potentials given, as if from a reservoir, and the interface energy includes what that gained; had the two crystals been their only source, with pure elements left over, the same cells would give 0.83 J/m², or less if those elements reacted in turn"]}, "run_times": ["structure search with the learned potential PET-MAD (131 atoms): 760 s on 16 vCPUs (AMD EPYC).", "r²SCAN relaxation in our DFT code (131 atoms): 324 s on 16 vCPUs (AMD EPYC).", "r²SCAN single point in our DFT code (131 atoms): 898 s on 16 vCPUs (AMD EPYC)."]}